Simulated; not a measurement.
{"formula": "La2HfSe5", "space_group": "Pnma", "property": "electronic permittivity and Born charges", "method": {"name": "HSE06 perturbation theory, with the ions held, on the structure from r²SCAN", "program": "dft", "known_error": "In our tests of HSE06 on 19 crystals without moments, the electronic permittivity was typically 2% from the measured one, and at worst 35% too low."}, "notes": ["The indices and the reflectance, at normal incidence, hold well below the gap and above the vibrations, and the polarisability is by Clausius and Mossotti's relation. A single permittivity is a mean over directions, and the single index and the reflectance follow from the mean electronic permittivity. The principal indices are listed lowest first, and the birefringence is their spread.", "Tensors have x along a and y in the plane of a and b, and a Born tensor is that of the atom at its site's listed position, with a row for each direction of the field. An element's sites are numbered in the structure's order.", "The structure's stability wasn't tested in HSE06.", "The values leave out spin–orbit coupling.", "The remaining notes are on the crystal's structure and ground state.", "The gap in r²SCAN is typically 20 to 30% too narrow, by our tests."], "caution": "Some of these results are doubtful; see the notes after them.", "values": {"electronic_permittivity": 8.76, "refractive_index": 2.96, "principal_refractive_indices": [2.922, 2.94, 3.017], "birefringence": 0.095, "reflectance_below_the_gap": 0.245, "electronic_polarisability_Å3_per_formula_unit": 34.5, "electronic_permittivity_tensor": [[8.54, 0, 0], [0, 9.1, 0], [0, 0, 8.64]], "born_charges_e": [{"site": "La", "mean": 4.21, "tensor": [[4.38, 0.19, -0.06], [-0.04, 4.22, -0.29], [0.04, -0.32, 4.04]]}, {"site": "Hf", "mean": 4.5, "tensor": [[4.08, 0, -0.41], [0, 5.64, 0], [-0.65, 0, 3.79]]}, {"site": "Se1", "mean": -2.61, "tensor": [[-2.76, 0, -0.27], [0, -2.91, 0], [-0.37, 0, -2.15]]}, {"site": "Se2", "mean": -2.64, "tensor": [[-2.33, 0, 0.08], [0, -2.77, 0], [0.04, 0, -2.81]]}, {"site": "Se3", "mean": -2.65, "tensor": [[-2.78, 0, 0.38], [0, -2.82, 0], [-0.19, 0, -2.35]]}, {"site": "Se4", "mean": -2.52, "tensor": [[-2.48, -0.01, -0.16], [-0.04, -2.79, 0.4], [-0.04, 0.24, -2.28]]}]}, "structure": {"cell": {"a": 12.05, "b": 8.554, "c": 7.77}, "sites": [["La", "8d", 0.1723, -0.0001, 0.0561], ["Hf", "4c", 0.0086, 0.25, 0.5728], ["Se", "4c", 0.0057, 0.25, 0.9414], ["Se", "4c", 0.1898, 0.25, 0.3593], ["Se", "4c", 0.2929, 0.25, 0.8399], ["Se", "8d", 0.0741, 0.5351, 0.6756]], "relaxed_in": "r²SCAN", "starting_structure": "a calculated one from the Materials Project"}, "ground_state": {"method": "r²SCAN", "program": "dft", "energy_above_hull_meV_per_atom": 0, "magnetic_order": "none"}, "notes_on_the_results": {"notes": ["Those differ slightly, which adds to the error of any difference between the runs, and can by itself fail a check.", "The field's k-mesh was a little too coarse. So HSE06's response is corrected by two thirds of the change that r²SCAN shows from that mesh to a converged one, since HSE06's electronic permittivity changed by about that share in our tests. Uncorrected, the mean electronic permittivity is 8.71.", "Where the gap without exact exchange is narrow or closed, as it is here, HSE06's electronic permittivity can be far off."]}, "run_times": {"this_property": ["HSE06 single point (32 atoms, 18 k-points): 71 s on 16 vCPUs (AMD EPYC).", "HSE06 DFPT permittivity and Born charges with their ground state (32 atoms, 18 k-points): 6.2 h on 32 vCPUs (AMD EPYC).", "r²SCAN DFPT permittivity and Born charges with their ground state (32 atoms, 18 k-points): 12 min on 16 vCPUs (AMD EPYC).", "r²SCAN DFPT permittivity and Born charges with their ground state (32 atoms, 36 k-points, further k-points of its own for the field's response): 2.8 min on 16 vCPUs (AMD EPYC).", "Together these used 202 vCPU-hours."]}}